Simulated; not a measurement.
{"material": "AlN with Mg on 8.33% of the cation sites and Ti on 8.33% of the cation sites, as a (0001) film at -3% biaxial strain", "wanted": "its permittivity, stiffness and piezoelectric constants", "series": ["AlN with 4 Mg on cation sites and 4 Ti on cation sites, in a cell of 48 formula units, as a film: the strain changes", "AlN with 4 X on cation sites and 4 Ti on cation sites, in a cell of 48 formula units, as a film at -3% strain: the element X changes", "AlN with 4 Mg on cation sites and 4 X on cation sites, in a cell of 48 formula units, as a film at -3% strain: the element X changes", "AlN with n Mg on cation sites and n Ti on cation sites, in a cell of 48 formula units, as a film at -3% strain: the number n changes"], "method": "Plane-wave PAW DFT in our DFT code, at 0 K, in a neutral periodic cell of 48 formula units, Al40Mg4Ti4N48, with a smooth cutoff centred at 570 eV (510 in HSE06). Structures were searched with the learned potential PET-MAD, and relaxed on the forces of r²SCAN+rVV10. The cations are in one fixed quasi-random arrangement. The film is a bulk cell with no surfaces, whose plane is held at this strain from the same composition's stress-free wurtzite phase (positive is tensile). Its height is free. Values in r²SCAN, PBEsol and LDA are each relaxed again in that functional, on its own lattice. Gaps are between the last filled and the first empty level on four k-points that include Γ, after a search for lower electronic states, and HSE06's are on the r²SCAN+rVV10 structures. Optical permittivities and Born charges are by perturbation theory, on k-points that our DFT code refines. The ions' harmonic response, the stiffness and the Berry phases are by finite differences on the k-point (¼, ¼, ¼).", "definitions": "Permittivities are relative and at fixed strain, stiffnesses are at fixed field, and piezoelectric constants are the proper ones. All are those of one domain, with no part from moving walls, hopping defects or a change of phase. Axis 3 is c, from a cation to the anion that it bonds along c, and the tensors are averaged about it. d33f = e33/C33 and e31f = e31 − e33·C13/C33 are a clamped film's, kt² = e33²/(e33² + ε₀·ε33·C33), and the sound speed is the longitudinal one at open circuit. Stiffnesses are the slopes of the stress in the strained state, and C13 is that of σ3. The effective polar frequency is that at which one vibration with all the Born charges' strength would give the ions' part of the permittivity. The shifts are means along axis 3, for a field or a strain along it, and linearity is tested only there. Coordinations are Hoppe's effective ones.", "known_errors": ["Mean errors of r²SCAN+rVV10 against measurements at room temperature, with marks that were set beforehand: undoped wurtzites' stiffness, 5% on 15 values (mark 10%); undoped wurtzites' piezoelectric constants, 17% on 6 values (mark 20%); undoped wurtzites' static permittivity, 8% on 5 values (mark 15%); AlScN's stiffness, 5% on 14 values (mark 10%) and 8% on 6 changes with doping (mark 50%); AlScN's piezoelectric constants e, 10% on 11 values (mark 20%) and 22% on 2 changes with doping (mark 50%); AlScN's piezoelectric constants d, 13% on 7 values (mark 30%); d33 in wurtzite alloys other than AlScN, 57% on 4 values (mark 30%), which misses; their gain in d33, 37% on 6 changes with doping (mark 50%); AlN alloys' coupling, 36% on 7 values (mark 30%) and 65% on 2 changes with doping (mark 50%), which misses; AlN alloys' sound speed, 6% on 5 values (mark 7%) and 20% on 3 changes with doping (mark 50%); AlN alloys' static permittivity, 19% on 8 values (mark 20%); wurtzites' optical permittivity, 12% on 11 values (mark 10%) and 37% on 5 changes with doping (mark 50%), which misses.", "For AlN and its alloys alone, the sizes were off by these amounts: static permittivity −35 to +15% (9 values); constants e −13 to +24% (14 values); constants d −22 to +28% (9 values); coupling −4 to +94% (7 values); stiffness −16 to +14% (19 values); optical permittivity −6 to −3% (3 values).", "Most alloys' measured values are films' or resonators', and laboratories differ by up to about half, so that error may not all be the method's. Strained films, GaN's piezoelectric constants and hosts other than AlN, GaN and ZnO weren't checked against measurements.", "Against denser k-meshes, in three alloys, the semilocal permittivities, stiffnesses and e33 moved by 0.2% at most, and the shears' e by under 2%.", "In 8 polar cells VASP, along our DFT code's patterns of shifts, differed on average by 12.6% in the ions' part of ε33, 1.2% in e33 and 0.3% in C33.", "In 12 nitride alloys, the standard deviation between two or three quasi-random arrangements was 0 to 8% in e33, 1 to 12% in d33f and 0 to 5% in ε33."], "phases": {"wurtzite": {"static_permittivity_33": {"r²SCAN+rVV10": 10.03, "r²SCAN": 10.07, "PBEsol": 10.76, "LDA": 10.51}, "static_permittivity_11": {"r²SCAN+rVV10": 8.17, "r²SCAN": 8.18, "PBEsol": 8.75, "LDA": 8.57}, "optical_permittivity_33": {"r²SCAN+rVV10": 4.89, "r²SCAN": 4.87, "PBEsol": 5.35, "LDA": 5.28}, "optical_permittivity_11": {"r²SCAN+rVV10": 4.53, "r²SCAN": 4.52, "PBEsol": 4.94, "LDA": 4.87}, "e33_C_per_m2": {"r²SCAN+rVV10": 1.18, "r²SCAN": 1.13, "PBEsol": 1.24, "LDA": 1.32}, "e31_C_per_m2": {"r²SCAN+rVV10": -0.76, "r²SCAN": -0.74, "PBEsol": -0.79, "LDA": -0.81}, "e15_C_per_m2": {"r²SCAN+rVV10": -0.48, "r²SCAN": -0.47, "PBEsol": -0.51, "LDA": -0.53}, "d33f_pm_per_V": {"r²SCAN+rVV10": 2.96, "r²SCAN": 2.84, "PBEsol": 3.36, "LDA": 3.41}, "e31f_C_per_m2": {"r²SCAN+rVV10": -1.12, "r²SCAN": -1.08, "PBEsol": -1.19, "LDA": -1.25}, "thickness_coupling_kt2_percent": {"r²SCAN+rVV10": 3.8, "r²SCAN": 3.5, "PBEsol": 4.2, "LDA": 4.6}, "C33_GPa": {"r²SCAN+rVV10": 399, "r²SCAN": 397, "PBEsol": 369, "LDA": 386}, "C11_GPa": {"r²SCAN+rVV10": 417, "r²SCAN": 416, "PBEsol": 386, "LDA": 403}, "C12_GPa": {"r²SCAN+rVV10": 182, "r²SCAN": 180, "PBEsol": 175, "LDA": 184}, "C13_GPa": {"r²SCAN+rVV10": 121, "r²SCAN": 119, "PBEsol": 120, "LDA": 128}, "C44_GPa": {"r²SCAN+rVV10": 96, "r²SCAN": 97, "PBEsol": 86, "LDA": 89}, "sound_speed_along_c_km_per_s": {"r²SCAN+rVV10": 10.97, "r²SCAN": 10.95, "PBEsol": 10.62, "LDA": 10.76}, "gap_eV": {"r²SCAN+rVV10": 2.32, "r²SCAN": 2.32, "PBEsol": 2.0, "LDA": 1.99, "HSE06": 3.24}, "lattice_constants_A": {"r²SCAN+rVV10": [3.053, 5.081], "r²SCAN": [3.056, 5.087], "PBEsol": [3.061, 5.093], "LDA": [3.037, 5.052]}, "what_explains_them_in_r²SCAN+rVV10": {"c_over_a": 1.665, "mean_u": 0.3752, "least_and_most_buckling_of_a_column_A": [0.52, 0.69], "volume_per_cation_site_A3": 20.5, "density_g_per_cm3": 3.443, "by_element": {"Al": {"coordination": 4.0, "bond_A": 1.864, "bader_charge_e": 2.5, "born_charge_11_33_e": [2.57, 2.71], "shift_against_N_pm_per_MV_per_cm": 0.2, "shift_against_N_pm_per_percent_of_strain": 0.73}, "Mg": {"coordination": 4.0, "bond_A": 2.006, "bader_charge_e": 1.69, "born_charge_11_33_e": [1.82, 2.07], "shift_against_N_pm_per_MV_per_cm": 0.19, "shift_against_N_pm_per_percent_of_strain": 1.05}, "Ti": {"coordination": 4.0, "bond_A": 1.9, "bader_charge_e": 2.03, "born_charge_11_33_e": [3.44, 3.76], "shift_against_N_pm_per_MV_per_cm": 0.26, "shift_against_N_pm_per_percent_of_strain": 1.73}, "N": {"coordination": 3.9, "bond_A": 1.875, "bader_charge_e": -2.4, "born_charge_11_33_e": [-2.58, -2.74]}}, "mean_stress_in_the_plane_GPa": -14.3, "effective_polar_frequency_11_33_per_cm": [691, 618], "ions'_part_of_the_permittivity_33": {"linear": 5.15, "between fields of ±1 MV/cm": 5.14}, "with_the_ions_clamped": {"e33_C_per_m2": -0.64, "C33_GPa": 497}, "ions'_part_of_e33_C_per_m2": {"linear": 1.82, "between strains of ±0.5%": 1.82}}}}, "changes": {"from": "AlN with Mg on 8.33% of the cation sites and Ti on 8.33% of the cation sites, as a (0001) film at 0% biaxial strain", "the wurtzite phase's static permittivity along c": {"r²SCAN+rVV10": -0.89, "r²SCAN": -0.87, "PBEsol": -1.01, "LDA": -1.0, "methods_agree_on_the_sign": "yes"}, "the wurtzite phase's e33, in C/m²": {"r²SCAN+rVV10": -0.65, "r²SCAN": -0.64, "PBEsol": -0.69, "LDA": -0.7, "methods_agree_on_the_sign": "yes"}, "the wurtzite phase's d33 with its plane clamped, in pm/V": {"r²SCAN+rVV10": -2.92, "r²SCAN": -2.84, "PBEsol": -3.43, "LDA": -3.42, "methods_agree_on_the_sign": "yes"}, "the wurtzite phase's thickness coupling kt², in %": {"r²SCAN+rVV10": -6.2, "r²SCAN": -5.9, "PBEsol": -7.0, "LDA": -7.3, "methods_agree_on_the_sign": "yes"}, "the wurtzite phase's C33, in GPa": {"r²SCAN+rVV10": 87, "r²SCAN": 85, "PBEsol": 84, "LDA": 90, "methods_agree_on_the_sign": "yes"}}, "r²SCAN+rVV10_structure_of_the_wurtzite_phase": {"cell_A": [[9.158, 0.0, 0.0], [0.0, 10.574, 0.0], [0.0, 0.0, 10.163]], "fractional_positions": {"Al": "0.9990 0.9995 0.9980; 0.1669 0.2479 0.9978; 0.0025 0.1637 0.2508; 0.1643 0.4104 0.2511; 0.0006 0.9991 0.5011; 0.1667 0.2462 0.5021; 0.9994 0.1659 0.7499; 0.1649 0.4133 0.7494; 0.0023 0.5003 0.9949; 0.1643 0.7523 0.9968; 0.0001 0.6680 0.2548; 0.1651 0.9217 0.2511; 0.9986 0.5010 0.5066; 0.1611 0.7556 0.5034; 0.0003 0.6680 0.7495; 0.1650 0.9179 0.7512; 0.3340 0.9989 0.9959; 0.5012 0.2498 0.9990; 0.3329 0.1665 0.2490; 0.4994 0.4093 0.2496; 0.4995 0.2454 0.5017; 0.3347 0.1634 0.7507; 0.3319 0.4973 0.0017; 0.4998 0.7516 0.9925; 0.5016 0.9253 0.2537; 0.5030 0.7559 0.5041; 0.4997 0.9174 0.7501; 0.8321 0.2493 0.9936; 0.6650 0.1632 0.2529; 0.6672 0.9991 0.5014; 0.8336 0.2459 0.5035; 0.6651 0.1662 0.7488; 0.8334 0.4166 0.7509; 0.6653 0.4999 0.9930; 0.8358 0.7519 0.9935; 0.8342 0.9217 0.2539; 0.6691 0.4993 0.5065; 0.8363 0.7526 0.5046; 0.6688 0.6685 0.7482; 0.8350 0.9174 0.7498", "Mg": "0.3325 0.0015 0.5019; 0.5007 0.4132 0.7518; 0.3326 0.6694 0.7541; 0.6673 0.0008 0.9977", "Ti": "0.3309 0.6693 0.2410; 0.3319 0.4980 0.4967; 0.8353 0.4142 0.2492; 0.6690 0.6705 0.2502", "N": "0.9989 0.0009 0.1858; 0.1646 0.2491 0.1850; 0.9992 0.1665 0.4366; 0.1580 0.4148 0.4358; 0.9995 0.0024 0.6865; 0.1657 0.2481 0.6882; 0.9997 0.1671 0.9372; 0.1670 0.4153 0.9376; 0.0032 0.5019 0.1862; 0.1602 0.7527 0.1871; 0.9984 0.6637 0.4384; 0.1557 0.9129 0.4311; 0.0002 0.4993 0.6906; 0.1559 0.7556 0.6847; 0.0010 0.6649 0.9378; 0.1649 0.9171 0.9399; 0.3328 0.9999 0.1866; 0.5019 0.2471 0.1876; 0.3320 0.1795 0.4301; 0.5079 0.4158 0.4356; 0.3311 0.9983 0.6999; 0.4989 0.2386 0.6821; 0.3336 0.1677 0.9396; 0.4977 0.4182 0.9526; 0.3311 0.4947 0.1949; 0.5027 0.7557 0.1852; 0.3329 0.6727 0.4328; 0.5097 0.9129 0.4338; 0.3220 0.4950 0.6742; 0.5105 0.7534 0.6839; 0.3311 0.6642 0.9596; 0.4914 0.9112 0.9338; 0.6693 0.0004 0.1976; 0.8340 0.2480 0.1861; 0.6687 0.1673 0.4381; 0.8347 0.4152 0.4380; 0.6693 0.9998 0.6879; 0.8343 0.2513 0.6877; 0.6665 0.1783 0.9317; 0.8350 0.4184 0.9403; 0.6645 0.4998 0.1866; 0.8374 0.7520 0.1866; 0.6692 0.6650 0.4373; 0.8347 0.9158 0.4395; 0.6773 0.5050 0.6861; 0.8350 0.7503 0.6880; 0.6680 0.6667 0.9391; 0.8441 0.9118 0.9323"}}, "run_times": ["one phase's search with PET-MAD, and its r²SCAN+rVV10 relaxations in our DFT code, 2 runs (96 atoms): 142 to 218 s each on 4 vCPUs (AMD EPYC).", "one phase's r²SCAN+rVV10 relaxations in our DFT code as a clamped film, with starts and steps from PET-MAD (96 atoms): 165 s on 8 vCPUs (Intel Xeon).", "r²SCAN+rVV10 relaxations and responses to fields and strains, for 1 phase, in our DFT code (96 atoms): 647 s on 16 vCPUs (Intel Xeon).", "the phases relaxed again in r²SCAN, in our DFT code, with steps from PET-MAD (96 atoms): 66 s on 8 vCPUs (AMD EPYC).", "r²SCAN relaxations and responses to fields and strains, for 1 phase, in our DFT code (96 atoms): 905 s on 16 vCPUs (Intel Xeon).", "the phases relaxed again in PBEsol, in our DFT code, with steps from PET-MAD (96 atoms): 92 s on 8 vCPUs (Intel Xeon).", "PBEsol relaxations and responses to fields and strains, for 1 phase, in our DFT code (96 atoms): 235 s on 16 vCPUs (AMD EPYC).", "the phases relaxed again in LDA, in our DFT code, with steps from PET-MAD (96 atoms): 101 s on 8 vCPUs (Intel Xeon).", "LDA relaxations and responses to fields and strains, for 1 phase, in our DFT code (96 atoms): 190 s on 16 vCPUs (AMD EPYC).", "HSE06 single points in our DFT code, with a search for lower electronic states (96 atoms): 241 s on 16 vCPUs (Intel Xeon)."]}